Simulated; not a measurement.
{"formula": "Ti3Ni3GeSi2", "space_group": "P-62m", "property": "optical response and colour of a metal", "method": {"name": "r²SCAN", "program": "dft", "known_error": "In our tests on 21 metals, its reflectance near 633 nm missed the measured one by 4 percentage points in the median, but by 19 to 28 in copper, TiN and AuAl₂, and in an earlier test by 38 in VN."}, "notes": ["The spectrum is that of independent particles, without local fields or spin–orbit coupling. The free electrons' damping isn't calculated, but taken as 0.1 eV. The transitions between bands are smeared by 0.1 eV, and their lifetimes, which would smooth peaks and dips, are left out.", "A reflectance is a flat surface's at normal incidence, and the colour is that of its mirror reflection in daylight. They and ε are means over polarisations. The film is free-standing and has that mean ε, and the sunlight is AM1.5G. The sphere is far smaller than the wavelength, and a value for a range is a mean over photon energy.", "The lowest plasmon is taken as the first energy at which ε₁ rises through zero with an ε₂ under 2, or under 5 if that zero is sharp. The strongest peak of energy loss can lie far higher. Over 8 eV ε₁ often grazes zero, so the plasmon can be many eV wide, and another zero could have counted. Its energy hasn't been tested against measurement."], "structure": {"cell": {"a": 6.093, "c": 3.705}, "sites": [["Ti", "3f", 0.4296, 0, 0], ["Ni", "3g", 0.7448, 0, 0.5], ["Ge", "1a", 0, 0, 0], ["Si", "2d", "1/3", "2/3", 0.5]], "relaxed_in": "r²SCAN", "starting_structure": "a calculated one from the Open Quantum Materials Database"}, "values": {"unscreened_plasma_energy_of_free_electrons_eV": 1.83, "least_unscreened_plasma_energy_over_polarisations_eV": 1.52, "polarisation_of_plasmon_and_onset": "along c", "lowest_plasmon_eV": 18.73, "interband_onset_eV": null, "reflectance_percent": {"450 nm": 46, "550 nm": 51, "633 nm": 50, "650 nm": 50}, "permittivity_at_633_nm": {"ε1": 5.3, "ε2": 20}, "interband_ε2": {"0.5 eV": 39, "0.75 eV": 32, "1 eV": 32, "1.25 eV": 31, "1.5 eV": 26, "2 eV": 20, "3 eV": 16, "5 eV": 8.4}, "colour_CIELAB": {"L*": 76, "a*": -1, "b*": 3, "C*": 3}, "sunlight_absorbed_by_an_opaque_piece_percent": 47, "daylight_through_a_10_nm_film_percent": 23, "width_of_hyperbolic_range_eV": 0.0, "absorption_of_a_small_sphere_in_water_um2_per_um3": {"400 to 700 nm": 13, "700 to 1350 nm": 4.4}, "mean_interband_ε2_from_800_to_2500_nm": 32}, "ground_state": {"method": "r²SCAN", "program": "dft", "energy_above_hull_meV_per_atom": 62, "magnetic_order": "none"}, "notes_on_the_results": {"notes": ["The free electrons' plasma energy is 1.83 eV (1.5 across c and 2.3 along c). The plasmon is given for light polarised along c, where the crystal conducts best. That polarisation's ε₁ first rises through zero at 0.53 eV, but with an ε₂ of 35 that is too damped to count as a plasmon. The lowest zero that is sharp, or has little loss, is the plasmon at 18.73 eV.", "Up to 8 eV, the mean ε₂ of the transitions between bands has a local peak of 9.2 at 6.5 eV. For light polarised along c, the ε₂ of the transitions between bands is already over 1 at 0.3 eV, the lowest energy that is looked at, so no onset is given. A clear window, in which it stays under 1 just above the plasmon, is looked for only where the plasmon lies under 5 eV.", "At 633 nm, depending on the polarisation, it reflects 51% across c and 46% along c, a contrast of 5 points.", "The absorption of a small sphere of it in water has no strong, clear peak between 0.5 and 5 eV, but rises to 60 μm² per μm³ by 5 eV. The sphere's plasmon needs ε₁ near −3.5 and a small ε₂.", "From 3.87 eV to 4.22 eV, ε₁ is negative for one polarisation and positive for another, and that is the widest of several such stretches. But to count as hyperbolic it has to be larger in size than ε₂ in both, and no such range is 0.05 eV wide. Within that stretch it comes nearest at 4.12 eV, where ε is −1.8 + 11i across c and 0.66 + 12i along c."]}, "run_times": {"this_property": ["r²SCAN single point with independent-particle optics (9 atoms, 588 k-points, 126 bands, k·p interpolation between the k-points): 51 s on 4 vCPUs (AMD EPYC)."]}}